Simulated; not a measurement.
{"formula": "Zr2TeSe3", "space_group": "Cc", "property": "effective masses", "method": {"name": "r²SCAN+rVV10 without spin–orbit coupling or phonons, as the bare bands' conductivity masses, averaged over each edge's carriers at 300 K", "program": "The DFT code and BoltzTraP2 26.3.1", "known_error": "In our tests against HSE06 with spin–orbit coupling, r²SCAN's mean masses were 8% off for the electrons of 12 semiconductors and 13% off for the holes of nine, which were mostly too light."}, "notes": ["The layers lie in the bc plane.", "A carrier's mass is the harmonic mean over directions.", "The distance to the next band is the least at one k-point, among the states within 0.1 eV of the edge.", "Spin–orbit coupling on its heavy atoms can change the masses markedly.", "The remaining notes are on the crystal's structure and ground state.", "The ground state's two gaps alone don't show whether spin–orbit coupling has inverted the bands.", "With spin–orbit coupling a gap in r²SCAN+rVV10 is usually too narrow, unless the bands are inverted, so it needn't be nearer the real one than the gap without."], "caution": "Some of these results are doubtful; see the notes after them.", "values": {"electron_mass_mₑ": 0.46, "electron_masses_by_direction_mₑ": {"along b": 0.32, "at 7° from c": 0.43, "at 7° from the normal to the bc plane": 0.91}, "electron_mass_within_layers_mₑ": 0.37, "electron_density_of_states_mass_mₑ": 1.1, "effective_density_of_conduction_states_at_300_K_per_cm3": 2.9e+19, "conduction_bottom_at": "Γ", "distance_to_the_next_conduction_band_eV": 0.0, "hole_mass_mₑ": 0.32, "hole_masses_by_direction_mₑ": {"at 2° from c": 0.17, "along b": 0.29, "at 2° from the normal to the bc plane": 4.3}, "hole_mass_within_layers_mₑ": 0.22, "hole_density_of_states_mass_mₑ": 0.63, "effective_density_of_valence_states_at_300_K_per_cm3": 1.3e+19, "valence_top_at": "Γ", "distance_to_the_next_valence_band_eV": 0.01}, "structure": {"cell": {"a": 13.845, "b": 7.687, "c": 6.658, "beta": 108.36}, "sites": [["Zr", "4a", 0, 0.1217, 0], ["Zr", "4a", 0.0037, 0.3712, 0.4974], ["Te", "4a", 0.3609, 0.126, 0.2396], ["Se", "4a", 0.1169, 0.3764, 0.2369], ["Se", "4a", 0.1176, 0.1267, 0.7458], ["Se", "4a", 0.3824, 0.3759, 0.7543]], "relaxed_in": "r²SCAN+rVV10", "starting_structure": "a calculated one from the Open Quantum Materials Database"}, "ground_state": {"method": "r²SCAN+rVV10", "program": "dft", "energy_above_hull_meV_per_atom": 17, "magnetic_order": "none"}, "notes_on_the_results": {"notes": ["Spin–orbit coupling may invert these bands, which would make these masses false.", "The remaining notes are on the crystal's structure and ground state.", "Another structure of this formula, one from Alexandria in space group C2/m, lies 10 meV per atom below the crystal.", "In r²SCAN+rVV10, a gap as narrow as this crystal's is often half the real one, or less."]}, "run_times": {"this_property": ["r²SCAN+rVV10 single point with band energies, 5 runs (12 atoms, 72 k-points): from 13 s (bands at 55 k-points) to 43 s (bands at 320 k-points) on 16 vCPUs (AMD EPYC), summing to 2.4 min.", "BoltzTraP2, band interpolation and Boltzmann transport (12 atoms, 7 bands, 563 irreducible k-points): 8 s on 4 vCPUs (AMD EPYC).", "Together these used 38 vCPU-minutes."]}}